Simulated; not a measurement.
{"formula": "KNa2Cl3", "space_group": "P-3m1", "property": "band gap", "method": {"name": "HSE06, without phonons or spin–orbit coupling, but for the values that name the coupling", "program": "dft"}, "structure": {"cell": {"a": 4.107, "c": 10.201}, "sites": [["K", "1a", 0, 0, 0], ["Na", "2d", "1/3", "2/3", 0.3457], ["Cl", "1b", 0, 0, 0.5], ["Cl", "2d", "1/3", "2/3", 0.8077]], "relaxed_in": "r²SCAN", "starting_structure": "a calculated one from the Open Quantum Materials Database"}, "values": {"band_gap_eV": 6.43, "gap_type": "direct", "valence_top_at": "Γ", "conduction_bottom_at": "Γ", "least_direct_gap_eV": 6.43, "band_gap_with_spin_orbit_eV": 6.4}, "ground_state": {"method": "r²SCAN", "program": "dft", "energy_above_hull_meV_per_atom": 17, "band_gap_eV": 5.8, "magnetic_order": "none"}, "notes_on_the_results": {"notes": ["The gap with spin–orbit coupling is HSE06's, less the 0.03 eV that the coupling takes from the gap in r²SCAN on this structure."], "on_the_method": {"known_error": "In our tests on 19 halides to which it gave over 6 eV, HSE06 was 2 eV narrower than the measured gap on average."}}, "run_times": {"this_property": ["HSE06 single point with band energies (6 atoms, 50 k-points, bands at 4 k-points): 11 s on 16 vCPUs (Intel Xeon).", "r²SCAN+SOC single point with band energies (6 atoms, 72 k-points, with a search for the band edges over many further k-points): 5 s on 16 vCPUs (AMD EPYC).", "Together these used 4.3 vCPU-minutes.", "Of these, the runs added for a study of the band edges with spin–orbit coupling (methods run: r²SCAN+SOC) used 80 vCPU-seconds.", "A calculation may also rest on runs that weren't added for it."]}}